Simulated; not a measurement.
{"formula": "SrCaZnAs2", "space_group": "Cmc2_1", "property": "spin–orbit splittings at the band edges", "method": {"name": "r²SCAN with spin–orbit coupling", "program": "dft", "known_error": "In our tests on 11 semiconductors with no atom heavier than tellurium, r²SCAN's split-off energies were typically 5% under the measured ones (in Carrier and Wei, arXiv:cond-mat/0403409), while its gaps are usually too narrow, and its spin splittings have had only one test against measurement (Sakano et al., arXiv:1205.3005)."}, "notes": ["The bands, and so the gap, were made self-consistent with spin–orbit coupling, with no atom moved.", "Coordinates of k are in the reciprocal axes of the conventional cell."], "caution": "The crystal's structure or ground state is in some doubt; see the notes after the results.", "structure": {"cell": {"a": 4.261, "b": 16.57, "c": 6.993}, "sites": [["Sr", "4a", 0, 0.2024, 0], ["Ca", "4a", 0, 0.025, 0.3083], ["Zn", "4a", 0, 0.408, 0.1511], ["As", "4a", 0, 0.1641, 0.5573], ["As", "4a", 0, 0.44, 0.5195]], "relaxed_in": "r²SCAN+rVV10", "starting_structure": "a guess, made by putting other elements into another crystal's structure, and relaxing or resizing it with learned potentials"}, "values": {"r²SCAN_gap_without_the_coupling_eV": 1.07, "r²SCAN_gap_with_the_coupling_eV": 0.98, "valence_top_at": "near k = (0.01, 0.02, 0)", "conduction_bottom_at": "zone-boundary point k = (0, 1, 0)", "valence_split_off_energy_eV": 0.26, "valence_spin_splitting_meV": 7, "valence_spin_splitting_coefficient_α_eV_Å": 0.32, "conduction_spin_splitting_meV": 0, "conduction_spin_splitting_coefficient_α_eV_Å": 0.05}, "ground_state": {"method": "r²SCAN+rVV10", "program": "dft", "energy_above_hull_meV_per_atom": 0, "magnetic_order": "none"}, "notes_on_the_results": {"notes": ["Without the coupling, the valence edge at Γ has three levels within 178 meV. With it, the second pair of levels there lies 86 meV lower than the first, and the third 346 meV lower. That fits one threefold level which the crystal field has split, with a split-off energy of 257 meV, though the levels' orbitals weren't examined.", "Without the coupling, the conduction edge isn't a threefold level that lies clear of the other bands, so it gets no split-off energy.", "Spins at the valence edge: the band's two branches lie 6.8 meV apart. The edge lies 0.013 Å⁻¹ from Γ, where time reversal makes them meet, and 1.0 meV higher than the band there. Near Γ they part by 2αk, with a linear coefficient α of 0.32 eV Å along [1 0 0] and next to nothing across it. The spins keep mostly to one axis, along [0 1 0]. Their component along it makes up 100% of their squared length, with each direction of k weighted by its splitting squared. Rashba's pattern makes up 49% of the spins' squared length, with the same weights.", "Spins at the conduction edge: the band's two branches lie within 1 meV of each other. Near the zone-boundary point k = (0, 1, 0) they part by 2αk, with a linear coefficient α of 0.05 eV Å along [1 0 0] and next to nothing across it. The spins keep mostly to one axis, along [0 1 0]. Their component along it makes up 100% of their squared length, with each direction of k weighted by its splitting squared. Rashba's pattern makes up 57% of the spins' squared length, with the same weights.", "The remaining notes are on the crystal's structure and ground state.", "At its size, the gap in r²SCAN+rVV10 is typically 20 to 40% too narrow, by our tests, and can be under half the real one."]}, "run_times": {"this_property": ["r²SCAN single point, 2 runs (10 atoms): 14 s (48 k-points) and 22 s (162 k-points) on 4 vCPUs (AMD EPYC).", "r²SCAN single point with band energies, 2 runs (10 atoms, 48 k-points): 11 s (bands at 8 k-points) and 29 s (bands at 67 k-points) on 4 vCPUs (AMD EPYC).", "r²SCAN+SOC single point with band energies (10 atoms, 48 k-points, with a search for the band edges over many further k-points): 53 s on 16 vCPUs (AMD EPYC).", "Together these used 19 vCPU-minutes."]}}